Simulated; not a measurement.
{"formula": "MoFe2P12", "space_group": "Pbcn", "property": "spin–orbit splittings at the band edges", "method": {"name": "r²SCAN with spin–orbit coupling", "program": "dft", "known_error": "In our tests on 11 semiconductors with no atom heavier than tellurium, r²SCAN's split-off energies were typically 5% under the measured ones (in Carrier and Wei, arXiv:cond-mat/0403409), while its gaps are usually too narrow, and its spin splittings have had only one test against measurement (Sakano et al., arXiv:1205.3005)."}, "notes": ["The bands, and so the gap, were made self-consistent with spin–orbit coupling, with no atom moved.", "The crystal has an inversion, which with time reversal keeps every level twofold, so no band's spins are split.", "Coordinates of k are in the reciprocal axes of the conventional cell.", "The remaining notes are on the crystal's structure and ground state.", "r²SCAN puts the magnetic metals Cr, Fe and Co too low in energy beside many of their compounds, so one that has been made can seem unstable, most of all where that element is among its competing phases."], "caution": "The crystal's structure or ground state is in some doubt; see the notes after the results.", "values": {"r²SCAN_gap_without_the_coupling_eV": 0.11, "r²SCAN_gap_with_the_coupling_eV": 0.11, "valence_top_at": "Γ", "conduction_bottom_at": "zone-boundary point k = (0.5, 0.5, 0)", "valence_spin_splitting_meV": 0, "valence_spin_splitting_coefficient_α_eV_Å": 0, "conduction_spin_splitting_meV": 0, "conduction_spin_splitting_coefficient_α_eV_Å": 0}, "structure": {"cell": {"a": 13.734, "b": 5.676, "c": 11.102}, "sites": [["Mo", "4c", 0, 0.1001, 0.25], ["Fe", "8d", 0.1505, 0.3961, 0.5417], ["P", "8d", 0.0081, 0.2461, 0.6012], ["P", "8d", 0.0872, 0.4381, 0.3559], ["P", "8d", 0.0917, 0.235, 0.0609], ["P", "8d", 0.1686, 0.016, 0.8044], ["P", "8d", 0.1893, 0.3807, 0.7295], ["P", "8d", 0.2025, 0.0315, 0.5002]], "relaxed_in": "r²SCAN", "starting_structure": "a measured one from the Crystallography Open Database"}, "ground_state": {"method": "r²SCAN", "program": "dft", "energy_above_hull_meV_per_atom": 3, "magnetic_order": "none"}, "notes_on_the_results": {"notes": ["Without the coupling, neither edge is a threefold level that lies clear of the other bands, so no split-off energy is given.", "The remaining notes are on the crystal's structure and ground state.", "In r²SCAN, a gap as narrow as this crystal's is often half the real one, or less."]}, "run_times": {"this_property": ["r²SCAN+SOC single point with band energies (60 atoms, 16 k-points, with a search for the band edges over many further k-points): 91 s on 16 vCPUs (AMD EPYC)."]}}